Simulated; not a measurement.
{"formula": "HfZr2Ni4Sb4", "space_group": "I-42m", "property": "lattice thermal conductivity", "of": {"temperature_K": 600}, "method": {"name": "the phonons' Boltzmann equation with three-phonon, four-phonon and isotope scattering, and wave-like tunnelling between branches, on forces from r²SCAN", "program": "The DFT code, phono3py 4.13 and FourPhonon 1.3, with our own scripts for the force constants", "known_error": "In our test of r²SCAN near 300 K on 44 crystals that are bonded in three dimensions, it lay typically 13% above single crystals' measured values and 50% above polycrystals', and one in ten was off by a factor of 2."}, "notes": ["Hf and Zr are ordered here on sites with like surroundings, over which a real sample may mix them at random. The conductivity is the ordered model's. Scattering by disorder is left out, so the disordered alloy's may be several times lower, above all where it mixes unlike masses.", "The conductivity is a mean over directions, for the perfect lattice as it is at 0 K, whether or not that survives to this temperature.", "The force constants were fitted to the forces in 126 randomly displaced supercells, with Born charges found by perturbation theory with r²SCAN.", "The strongest bonds set the cubic forces' share, which says little of a loosely held atom.", "The carriers' medians are weighted by the heat that each mode carries, and that of the free path needn't be the product of the other two. These medians follow whichever modes still carry the heat, so more scattering can raise them.", "Branches are counted from the lowest at each wavevector.", "The phonons' mesh has 810 wavevectors, and a listed mode's share of the heat is that of all its equivalent wavevectors together. The modes nearest Γ also stand for the longer waves that the mesh misses, so their shares, and those of the lowest frequencies, depend on the mesh.", "Tunnelling between branches is in the conductivity, and is left out of the shares of the heat and of the medians.", "An element's sites are numbered in the order in which the structure lists them.", "Wavevectors q are in the reciprocal axes of the conventional cell.", "The values leave out spin–orbit coupling."], "caution": "The crystal's structure or ground state is in some doubt; see the notes after the results.", "values": {"conductivity_W_per_m_K": 3.9, "conductivity_by_axis_W_per_m_K": {"a": 3.8, "b": 3.8, "c": 4.0}, "isotopically_pure_conductivity_W_per_m_K": 3.9, "conductivity_in_100_nm_grains_W_per_m_K": 2.8, "conductivity_by_axis_within_one_100_nm_grain_W_per_m_K": {"a": 2.7, "b": 2.7, "c": 2.8}, "frequency_below_which_heat_is_carried_in_100_nm_grains_cm-1": {"50%": 66, "90%": 154}, "percent_of_heat_by_the_lowest_three_branches_in_100_nm_grains": 70, "lattice_thermal_diffusivity_mm2_per_s": 1.9, "isochoric_heat_capacity_MJ_per_m3_K": 2.04, "heat_carriers": {"median_free_path_nm": 32, "median_speed_km_per_s": 2.7, "median_lifetime_ps": 11, "percent_of_heat_capacity_that_carries_half_the_heat": 1.0}, "frequency_below_which_heat_is_carried_cm-1": {"50%": 56, "90%": 145}, "percent_of_heat_by_frequency_cm-1": {"0 to 20": 6, "20 to 40": 23, "40 to 60": 25, "60 to 80": 20, "80 to 100": 6, "100 to 120": 3, "120 to 140": 5, "140 to 160": 6, "160 to 180": 3, "over 180": 3}, "percent_of_heat_by_branch": {"1": 24, "2": 26, "3": 28, "4": 2, "5": 1, "6": 1, "7 to 33": 18}, "modes_that_carry_the_most_heat": [{"branch": 3, "at": "q = (1/9, 0, 1/5)", "equivalent_wavevectors": 8, "frequency_cm-1": 41, "speed_km_per_s": 4.8, "lifetime_ps": 23, "percent_of_heat": 4.3}, {"branch": 3, "at": "q = (1/9, 0, 0)", "equivalent_wavevectors": 4, "frequency_cm-1": 32, "speed_km_per_s": 5.1, "lifetime_ps": 32, "percent_of_heat": 4.0}, {"branch": 2, "at": "q = (1/9, 0, 1/5)", "equivalent_wavevectors": 8, "frequency_cm-1": 25, "speed_km_per_s": 2.9, "lifetime_ps": 43, "percent_of_heat": 2.9}, {"branch": 3, "at": "q = (1/9, 1/9, 1/5)", "equivalent_wavevectors": 8, "frequency_cm-1": 50, "speed_km_per_s": 4.7, "lifetime_ps": 17, "percent_of_heat": 2.7}, {"branch": 3, "at": "q = (0, 0, 1/5)", "equivalent_wavevectors": 2, "frequency_cm-1": 28, "speed_km_per_s": 5.0, "lifetime_ps": 49, "percent_of_heat": 2.5}, {"branch": 2, "at": "q = (1/9, 0, 0)", "equivalent_wavevectors": 4, "frequency_cm-1": 18, "speed_km_per_s": 2.8, "lifetime_ps": 57, "percent_of_heat": 2.2}, {"branch": 1, "at": "q = (1/9, 0, 1/5)", "equivalent_wavevectors": 8, "frequency_cm-1": 23, "speed_km_per_s": 2.8, "lifetime_ps": 34, "percent_of_heat": 2.1}, {"branch": 1, "at": "q = (1/9, 0, 0)", "equivalent_wavevectors": 4, "frequency_cm-1": 17, "speed_km_per_s": 2.7, "lifetime_ps": 52, "percent_of_heat": 1.9}], "heat_capacity_weighted_anharmonic_linewidth_percent_of_frequency": 1.4, "cubic_forces_at_classical_thermal_displacements_percent_of_harmonic": 18, "four_phonon_percent_of_heat_carrying_phonons_scattering": 5, "tunnelling_percent_of_conductivity": 6}, "structure": {"cell": {"a": 6.059, "c": 11.991}, "sites": [["Hf", "2a", 0, 0, 0], ["Zr", "4d", 0, 0.5, 0.25], ["Ni", "8i", 0.239, 0.239, 0.1283], ["Sb", "4c", 0, 0.5, 0], ["Sb", "4e", 0, 0, 0.2624]], "relaxed_in": "r²SCAN", "starting_structure": "a calculated one from the Open Quantum Materials Database"}, "ground_state": {"method": "r²SCAN", "program": "dft", "energy_above_hull_meV_per_atom": 1, "magnetic_order": "none"}, "notes_on_the_results": {"notes": ["The conductivity would be 5% higher without four-phonon scattering, and unchanged in the relaxation-time approximation.", "Our own correction for the longest sound waves, which phono3py's mesh samples poorly, gives 11% of the conductivity.", "The grains' walls are taken to scatter every phonon. The conductivity in grains includes 0.22 W/(m K) of tunnelling, which was calculated again with the walls' scattering added to the modes' widths. The values by axis within one grain include tunnelling.", "Tunnelling isn't calculated again for the mean values without four-phonon scattering and with one isotope of each element, but is held at 0.22 W/(m K).", "By the fitted force constants, the lowest optical mode at Γ is 98 cm⁻¹, moving the atoms mostly perpendicular to c, with 74% of its kinetic energy on Sb (68% on Sb1) and 18% on Hf; and the lowest mode of the waves that double the cell, at the zone-boundary point q = (0, 0, 1), is 66 cm⁻¹, moving the atoms mostly perpendicular to c, with 52% of its kinetic energy on Sb (35% on Sb2 and 17% on Sb1), 26% on Zr and 21% on Ni. A mode can be low because its atoms are heavy, so these shares needn't show which atom is held most loosely.", "A separate calculation of its harmonic spectrum, by frozen waves, found no imaginary mode at its own wavevectors.", "The remaining notes are on the crystal's structure and ground state.", "Without spin–orbit coupling, a narrow gap in r²SCAN of a compound of Sb, Te, Hg or Tl can be too wide as well as too narrow."]}, "run_times": {"this_property": ["Drawing of randomly displaced supercells: 2 s on 4 vCPUs (AMD EPYC).", "r²SCAN single point, 102 runs: from 12 s (44 atoms, 2×2×2 k-mesh) to 47 s (55 atoms, 16 k-points) on 16 vCPUs (AMD EPYC), summing to 38 min.", "r²SCAN single point, 28 runs (33 atoms): from 27 s (9 k-points) to 42 s (12 k-points) on 4 vCPUs (AMD EPYC), summing to 16 min.", "r²SCAN DFPT permittivity and Born charges with their ground state (11 atoms, 5×5×5 k-mesh, further k-points of its own for the field's response): 39 s on 16 vCPUs (AMD EPYC).", "phono3py and FourPhonon, phonon Boltzmann transport with three-phonon scattering and randomly sampled four-phonon processes, after a fit of force constants to given forces (11 atoms, 810 three-phonon q-points): 3.2 min on 16 vCPUs (AMD EPYC).", "Together these used 12 vCPU-hours."]}}